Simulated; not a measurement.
{"formula": "CsGeCl3", "space_group": "R3m", "property": "surface energy and band edges", "of": {"face": "(1 1 -2 0)", "termination": "Cl, with CsGeCl at 1.74 Å beneath it as cut"}, "method": {"name": "r²SCAN+rVV10 on a slab, with HSE06 for the band edges that are marked so", "program": "dft", "known_error": "In our tests on ten faces, ionisation energies were on average 0.4 eV off in HSE06 and 0.8 in r²SCAN, and up to 1.1 and 1.7 too low (MgO), and seven faces' affinities 0.3 and 0.4 eV off on average, and up to 0.9 and 1.2; the surface energy is untested."}, "notes": ["The slab is bare and stoichiometric. A learned potential (PET-OMat) chose its cut and starting positions, from which r²SCAN+rVV10 relaxed it, with its middle held. A reconstruction may have been missed.", "The remaining notes are on the crystal's structure and ground state.", "The gap of a halide in r²SCAN+rVV10 is typically 25 to 35% too narrow, by our tests."], "caution": "Some of these results are doubtful; see the notes after them.", "values": {"surface_energy_J_per_m2": 0.16, "ionisation_energy_eV": 5.13, "electron_affinity_eV": 3.14, "ionisation_energy_hse06_eV": 5.34, "electron_affinity_hse06_eV": 2.9, "gap_at_face_eV": 1.99, "tensile_surface_stress_averaged_over_directions_N_per_m": 0.1, "outer_atoms_move_out_from_slab_middle_A": {"Cl": -0.28}}, "structure": {"cell": {"a": 7.573, "c": 9.294}, "sites": [["Cs", "3a", 0, 0, 0], ["Ge", "3a", 0, 0, 0.4859], ["Cl", "9b", 0.1534, 0.8466, 0.3485]], "relaxed_in": "r²SCAN+rVV10", "starting_structure": "a calculated one from the Materials Project", "slab": {"atoms": 30, "thickness_A": 22.7, "surface_cell": {"a": 5.36, "b": 7.58, "gamma": 89.9}}}, "ground_state": {"method": "r²SCAN+rVV10", "program": "dft", "energy_above_hull_meV_per_atom": 0, "magnetic_order": "none"}, "notes_on_the_results": {"notes": ["Those differ slightly, which adds to the error of any difference between the runs, and can by itself fail a check.", "The final run, on a finer mesh than the relaxation's, leaves forces of up to 0.11 eV/Å, so the moves are rough.", "The cut breaks 14.8 Cs–Cl (3.78 to 3.79 Å) bonds per nm², besides 4.9 Ge–Cl (2.98 Å) contacts, for the two new faces together."]}, "run_times": {"this_property": ["The learned potential PET-OMat, first guess at the structure, which DFT may not use (5 atoms): 9 s on 4 vCPUs (Intel Xeon).", "The learned potential PET-OMat, screening and relaxations of candidate slabs, 5 runs (at most 128 atoms): from 49 s (1 face) to 3.5 min (12 faces) on 16 vCPUs (AMD EPYC), summing to 8.5 min.", "r²SCAN+rVV10 relaxation in a fixed cell, 4 runs (cell with vacuum): from 27 s (20 atoms, 9 k-points, 6 steps) to 58 s (45 atoms, 6 k-points, 6 steps) on 16 vCPUs, summing to 2.8 min.", "r²SCAN+rVV10 single point, 9 runs: from 7 s (5 atoms, 80 k-points) to 68 s (5 atoms, 1,344 k-points) on 4 vCPUs (Intel Xeon), summing to 4.2 min.", "r²SCAN+rVV10 single point, 10 runs: from 10 s (20 atoms, 16 k-points, cell with vacuum) to 41 s (45 atoms, 9 k-points, cell with vacuum) on 16 vCPUs (Intel Xeon), summing to 4.3 min.", "r²SCAN+rVV10 single point with band energies, 2 runs (cell with vacuum): 75 s (30 atoms, 12 k-points, bands at 29 k-points) and 82 s (45 atoms, 9 k-points, bands at 14 k-points) on 16 vCPUs (Intel Xeon).", "r²SCAN+rVV10 single point with band energies (5 atoms, 54 k-points, bands at 1 k-point): 7 s on 4 vCPUs (Intel Xeon).", "HSE06 single point, 3 runs: from 5 s (5 atoms, 54 k-points) to 47 s (30 atoms, 4 k-points, cell with vacuum) on 16 vCPUs (Intel Xeon), summing to 80 s.", "r²SCAN+rVV10 single point, 2 runs (20 atoms, cell with vacuum): 59 s (16 k-points) and 2.3 min (121 k-points) on 16 vCPUs (Intel Xeon).", "Together these used 6.4 vCPU-hours.", "These runs were for 7 cuts of its faces together."]}}